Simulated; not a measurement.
{"material": "amorphous Ge₂₁Se₄₇S₂₀Te₁₂", "nominal_atomic_percent": {"Ge": 21.0, "S": 20.0, "Se": 47.0, "Te": 12.0}, "how_its_cells_were_made": "A learned potential (a NEP) cooled 6 melts of about 100 atoms (starting temperature 1200 K) at 0.7 K/ps, under 0.3 GPa, and another, PET-MAD, annealed them. VASP, in r²SCAN+rVV10 without spin, then relaxed each glass's atoms and volume at 0 K. The melts were cooled under a load, which was chosen to bring six trial glasses near their measured densities. So fast a quench leaves more disorder than a real glass has, and the composition may really crystallise or unmix.", "cell": "Number 2 of 6. One cell's values scatter about the glass's.", "atoms_in_the_cell": {"Ge": 21, "S": 20, "Se": 47, "Te": 12}, "structure": {"method": "A learned potential's quench, last relaxed in r²SCAN+rVV10 by our DFT code.", "cubic_cell_side_angstrom": 14.381, "positions_angstrom": {"Ge": [[0.81, 6.86, 2.52], [12.0, 7.93, 3.33], [4.93, 13.28, 12.21], [0.86, 5.22, 11.06], [3.57, 5.14, 3.72], [7.34, 10.13, 14.31], [9.83, 7.42, 0.54], [13.26, 14.17, 0.13], [5.59, 11.16, 2.74], [13.1, 8.51, 0.25], [0.29, 0.05, 2.76], [11.92, 11.78, 8.67], [1.06, 8.5, 12.01], [6.09, 3.32, 9.55], [14.21, 3.89, 8.11], [3.96, 8.05, 3.53], [3.16, 10.84, 10.3], [7.59, 0.39, 10.23], [3.59, 11.69, 7.16], [13.36, 0.16, 6.28], [3.4, 13.56, 4.35]], "S": [[3.93, 12.62, 2.42], [14.14, 6.55, 0.59], [7.51, 12.32, 2.92], [7.12, 7.53, 7.16], [6.61, 2.05, 11.34], [11.27, 8.17, 13.37], [13.82, 7.08, 4.31], [0.93, 0.4, 7.2], [12.57, 9.67, 2.08], [1.68, 4.78, 2.57], [2.79, 12.64, 9.02], [12.49, 2.21, 5.78], [3.71, 9.48, 7.44], [13.92, 6.95, 11.63], [8.55, 5.86, 13.91], [5.28, 10.13, 0.78], [14.23, 12.87, 11.47], [4.96, 6.34, 2.46], [13.67, 0.26, 12.32], [2.22, 12.02, 5.46]], "Se": [[10.86, 1.72, 10.55], [3.36, 0.7, 12.11], [0.69, 12.86, 1.03], [13.88, 3.43, 11.43], [2.68, 5.26, 12.58], [10.6, 11.05, 4.7], [6.19, 13.62, 14.22], [10.4, 8.68, 4.92], [7.9, 0.84, 7.92], [2.15, 8.83, 2.24], [5.78, 12.47, 6.64], [8.69, 9.16, 1.64], [4.16, 2.24, 8.67], [3.61, 11.29, 12.55], [6.62, 5.9, 5.76], [5.4, 3.24, 0.23], [13.64, 1.75, 1.47], [0.17, 10.02, 13.6], [8.08, 12.31, 13.68], [10.98, 6.14, 2.14], [5.44, 9.61, 4.49], [11.5, 13.88, 7.67], [6.27, 12.79, 10.35], [3.23, 7.55, 12.41], [7.03, 2.59, 1.79], [4.7, 3.3, 4.67], [13.26, 13.22, 4.29], [3.0, 6.81, 5.34], [2.16, 1.1, 3.73], [10.85, 3.11, 14.18], [8.7, 1.8, 4.55], [9.63, 14.25, 11.33], [11.15, 13.27, 0.49], [14.2, 3.59, 5.75], [12.46, 11.62, 11.02], [5.65, 5.57, 10.19], [4.89, 9.53, 9.3], [1.15, 9.68, 9.98], [10.81, 8.89, 9.89], [8.33, 5.81, 4.16], [1.43, 5.59, 8.74], [8.4, 11.74, 4.9], [13.22, 10.36, 7.2], [5.09, 0.13, 5.71], [12.06, 4.76, 8.88], [7.13, 8.88, 12.31], [9.82, 10.59, 8.64]], "Te": [[6.41, 6.9, 13.75], [12.75, 8.1, 8.32], [10.21, 0.44, 2.81], [7.82, 6.45, 9.21], [10.03, 3.97, 4.79], [0.27, 1.66, 9.32], [3.59, 1.4, 0.15], [9.93, 3.66, 11.9], [8.24, 3.43, 8.14], [11.12, 6.07, 6.89], [9.02, 1.34, 0.49], [3.57, 4.03, 7.03]]}}, "density": {"method": "The volume that VASP's r²SCAN+rVV10 gave after the learned potential's quench.", "known_error": "It was about 4% under the measured density in 32 chalcogenide glasses and films.", "g_per_cm3": 4.14}, "thermal_conductivity": {"method": "Calculated by the harmonic theory of Allen and Feldman, in r²SCAN+rVV10 without spin, by our plane-wave PAW DFT code. That relaxed the cell's atoms again at its volume, to 0.003 eV/Å, and found its force constants by perturbation theory, at 300 eV and Γ. They were interpolated to 4×4×4 wavevectors, with the long-ranged forces of the Born charges. A mode's diffusivity sums its couplings to the others by the heat flux, and we gave that sum's delta function a Gaussian's standard deviation of 0.43 meV, which is four spacings of the lower half of the modes. The modes have Bose–Einstein statistics, and the structure is frozen at every temperature. Anharmonicity, the long free paths of sound waves, any electrons' heat and a film's interfaces are left out.", "known_error": "It usually reads low, and it failed its check on changes. For about 35 chalcogenide glasses and films at room temperature, it gave a median of about 0.75 of the measured value, and 0.6 to 1.15 for eight in ten. Most bulk selenides read about 0.7, as did Ge₂Sb₂Te₅, the best-measured film, while one laboratory's films and two Te-rich glasses mostly read high. It followed the changes among bulk Ge–Ga–Se glasses, but among like tellurides it did worse than assuming none. Other temperatures are unchecked, and many such glasses soften or crystallise below 600 K.", "at_300_k_w_per_m_k": 0.126, "along_x_y_and_z_at_300_k_w_per_m_k": [0.123, 0.115, 0.14], "by_temperature_w_per_m_k": {"100 K": 0.114, "150 K": 0.121, "200 K": 0.124, "250 K": 0.125, "300 K": 0.126, "400 K": 0.127, "500 K": 0.127, "600 K": 0.128}}, "dielectric_response": {"method": "Perturbation theory in r²SCAN+rVV10 by our DFT code, on one shifted k-point, with the ions' part from the harmonic modes at Γ. One soft mode can dominate that part in a cell.", "known_error": "These weren't checked against measurements, and defect levels in a quenched cell's gap can inflate them. In 99 chalcogenide cells the electronic constant was a median 6% above that of a method in VASP, and the static one 9%.", "electronic_dielectric_constant": 6.92, "static_dielectric_constant": 10.1, "mean_born_charges_e": {"Ge": 2.55, "S": -1.26, "Se": -0.87, "Te": 1.03}}, "run_times": ["r²SCAN+rVV10 relaxation, perturbation theory with a field and Allen–Feldman sums in our DFT code (100 atoms): 934 s on 16 vCPUs (AMD EPYC)."]}